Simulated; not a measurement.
{"formula": "Sb2Se3", "space_group": "Pnma", "property": "band gap under pressure", "method": {"name": "r²SCAN+rVV10, from cells of slightly less and more volume with the shape and atoms relaxed, at 0 K", "program": "dft", "known_error": "In our tests of r²SCAN on nine mostly stiff crystals without moments, the gap's dE/d ln V was on average 1.0 eV from the measured one and its dE/dP 7 meV per GPa, though a soft crystal's error per GPa can be many times that."}, "notes": ["Its molecules, chains or layers are only weakly bound to one another, so the modulus, and any slope per GPa, is rough.", "The slopes leave out spin–orbit coupling, which can change them.", "The remaining notes are on the crystal's structure and ground state.", "A crystal with this formula and space group has been made, but this one began from another, predicted structure, and needn't have the same arrangement of atoms."], "caution": "The crystal's structure or ground state is in some doubt; see the notes after the results.", "structure": {"cell": {"a": 12.352, "b": 3.83, "c": 12.606}, "sites": [["Sb", "4c", 0.0253, 0.25, 0.2429], ["Sb", "4c", 0.2585, 0.25, 0.0665], ["Se", "4c", 0.3853, 0.25, 0.5311], ["Se", "4c", 0.2333, 0.25, 0.2709], ["Se", "4c", 0.5165, 0.25, 0.8826]], "relaxed_in": "r²SCAN+rVV10", "starting_structure": "a calculated one from the Alexandria database"}, "values": {"gap_slope_with_pressure_meV_per_GPa": -198, "gap_slope_with_log_volume_eV": 2.95, "least_direct_gap_slope_with_log_volume_eV": 2.08, "hydrostatic_bulk_modulus_GPa": 14.9}, "measured": ["Measured: bulk modulus 30 GPa (powder, pressure-volume equation of state).", "Measured: pressure slope of the gap -140 meV/GPa."], "ground_state": {"method": "r²SCAN+rVV10", "program": "dft", "energy_above_hull_meV_per_atom": 68, "band_gap_eV": 0.5, "band_gap_with_spin_orbit_eV": 0.43, "magnetic_order": "none"}, "notes_on_the_results": {"notes": ["With 2% less and more volume (steps of 0.02 in ln V), and the shape and atoms relaxed, the pressure changes by +0.32 and −0.28 GPa, which is a bulk modulus of 14.9 GPa. Each 1% of volume changes a by 0.37%, b by −0.04% and c by 0.67%.", "The r²SCAN+rVV10 gap changes by −58 meV when squeezed and by +60 meV when stretched, so dE/d ln V is 2.95 eV and dE/dP is −197.9 meV per GPa.", "The least direct gap changes by −39 meV when squeezed and by +44 meV when stretched, so its dE/d ln V is 2.08 eV and its dE/dP is −139.5 meV per GPa.", "The remaining notes are on the crystal's structure and ground state.", "The crystal's relaxation moved far from the starting structure.", "The crystal lies 68 meV per atom above another structure of this formula, a measured one (COD 1537807) in space group Pnma too but with its atoms arranged differently.", "In r²SCAN+rVV10, a gap as narrow as this crystal's is often half the real one, or less."]}, "run_times": {"this_property": ["r²SCAN+rVV10 relaxation in a fixed cell, 6 runs (20 atoms, 90 k-points): from 11 s (1 step) to 2.0 min (5 steps) on 16 vCPUs, summing to 5.3 min.", "r²SCAN+rVV10 single point with band energies, 3 runs (20 atoms, 40 k-points): from 11 s to 17 s (both of those: bands at 16 k-points) on 16 vCPUs, summing to 39 s.", "Together these used 96 vCPU-minutes."]}}